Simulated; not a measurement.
{"formula": "La2YSnC", "space_group": "P4/mmm", "property": "relaxed structure and formation energy", "method": {"name": "r²SCAN", "program": "dft", "known_error": "On alloys and other crystals with few anions or none in our tests, it missed measured formation enthalpies by 0.05 eV per atom and volumes by 1.5% on average. Its competing phases and elements may have used any of our builds. Put on one zero, their energies agreed within 0.13 meV per atom in nine of ten, but about one magnetic run in fifty ended in another state."}, "notes": ["A learned potential took the relaxation's first steps, and DFT finished it. No distortion of lower symmetry was looked for, except any that an order of spins or orbitals brings, so the crystal may be unstable against one.", "The values with spin–orbit coupling rest on a further run, with no atom moved. All the others leave it out.", "The hull is built from a list of measured and predicted phases of these elements, in the same method. Most of those were relaxed by a learned potential and then loosely by DFT, which in a few left the potential's cell as it was.", "In our tests the cohesive energies of 22 transition metals missed by 0.4 eV per atom on average, and a compound carries its elements' errors in proportion.", "The states at the Fermi level are averaged over about 0.1 eV.", "Our list of phases has no other structure of this formula, so none was compared.", "r²SCAN puts grey tin, the reference for Sn, about 0.1 eV per atom too far below white tin, the metal (against the real difference in Mehl et al., arXiv:2010.07168). So a metal's formation energy can be about 0.1 eV too high for each Sn atom, as our fit to measured intermetallics also finds, with a wide scatter. That changes its energy above the hull only where elemental Sn is a competing phase."], "values": {"formation_energy_eV_per_atom": -0.634, "energy_above_hull_meV_per_atom": 37, "cohesive_energy_eV_per_atom": 5.21, "band_gap_eV": 0.0, "states_at_fermi_level_per_eV_per_atom": 0.49, "unenhanced_sommerfeld_coefficient_mJ_per_K2_per_mol_of_atoms": 1.16, "density_g_per_cm3": 6.14, "volume_Å3_per_atom": 26.9, "magnetic_order": "none", "formation_energy_with_spin_orbit_eV_per_atom": -0.636, "band_gap_with_spin_orbit_eV": 0.0, "states_at_fermi_level_with_spin_orbit_per_eV_per_atom": 0.49, "dimensions_of_bonding": 3, "is_polar": false, "nearest_neighbours_Å": {"Y–C": 2.47, "La–C": 2.61, "La–Sn": 3.59}, "neighbours": {"La": "2 C at 2.61 Å (180° apart), 4 Y at 3.59 Å, 4 Sn at 3.59 Å and 4 La at 3.69 Å", "Y": "2 C at 2.47 Å (180° apart), 8 La at 3.59 Å and 4 Sn at 3.69 Å", "Sn": "8 La at 3.59 Å and 4 Y at 3.69 Å [cuboctahedron]", "C": "2 Y at 2.47 Å and 4 La at 2.61 Å [CY₂La₄ octahedron]"}, "lowest_mixture_of_other_formulas": [{"formula": "La3SnC", "space_group": "Pm-3m", "share_of_atoms": 0.667, "formation_energy_eV_per_atom": -0.616, "structure_is_from": "the Materials Project"}, {"formula": "Y3SnC", "space_group": "Pm-3m", "share_of_atoms": 0.333, "formation_energy_eV_per_atom": -0.78, "structure_is_from": "the Materials Project"}], "energy_above_that_mixture_meV_per_atom": 37}, "structure": {"cell": {"a": 5.217, "c": 4.943}, "sites": [["La", "2e", 0, 0.5, 0.5], ["Y", "1a", 0, 0, 0], ["Sn", "1c", 0.5, 0.5, 0], ["C", "1b", 0, 0, 0.5]], "relaxed_in": "r²SCAN", "before_relaxation": {"source": "a calculated one from the Alexandria database", "space_group": "P4/mmm", "cell": {"a": 5.212, "c": 4.954}, "sites": [["La", "2e", 0, 0.5, 0.5], ["Y", "1a", 0, 0, 0], ["Sn", "1c", 0.5, 0.5, 0], ["C", "1b", 0, 0, 0.5]]}}, "notes_on_the_results": {"notes": ["The formation energy is relative to double hcp La, hcp Y (ferromagnetic in r²SCAN, unlike the real metal; the moments lower that metal by about 40 meV per Y atom), grey Sn and graphite.", "No lower state came from starting with parallel spins."]}, "run_times": {"relaxation_and_ground_state": ["The learned potential PET-MAD, first guess at the structure, which DFT may not use (5 atoms): 10 s on 4 vCPUs (AMD EPYC).", "r²SCAN single point, 5 runs (5 atoms): from 8 s (250 k-points, light settings) to 13 s (250 k-points, spin-polarised, light settings) on 4 vCPUs (AMD EPYC), summing to 56 s.", "r²SCAN relaxation (5 atoms, 288 k-points, 4 steps): 16 s on 4 vCPUs (AMD EPYC).", "r²SCAN single point with band energies (5 atoms, 320 k-points, bands at 168 k-points): 9 s on 4 vCPUs (AMD EPYC).", "r²SCAN single point with density of states (5 atoms, 128 k-points, 1,024-point k-mesh for the density of states): 13 s on 4 vCPUs (AMD EPYC).", "r²SCAN+SOC single point with density of states (5 atoms, 128 k-points, 1,024-point k-mesh for the density of states): 13 s on 16 vCPUs (AMD EPYC).", "Together these used 10 vCPU-minutes."]}}